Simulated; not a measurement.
{"formula": "SmTe", "space_group": "Fm-3m", "property": "the gap in a hybrid made for molecules, with unscreened exchange at long range", "method": {"name": "a long-range corrected hybrid, starting from the crystal as relaxed in r²SCAN+U (U = 5 eV on Sm)", "program": "dft", "settings": {"hybrid": "CAM-B3LYP"}, "run_in": "CAM-B3LYP", "as_run": ["The DFT code calculated the crystal as relaxed in r²SCAN+U, with no atom moved and in its magnetic order, in CAM-B3LYP, which has 19% exact exchange at short range and 65% at long range, with parameters fitted to molecules."], "in_general": "CAM-B3LYP (Yanai et al., 2004) and LC-ωPBE (Vydrov and Scuseria, 2006) lack a crystal's screening. Spin–orbit coupling and zero-point motion are left out. Allowing for those, in our tests CAM-B3LYP's gaps were 1 to 3 eV too wide in semiconductors and main-group oxides, and LC-ωPBE's 4 to 5, reaching 5 and 7 with partly filled d shells. CAM-B3LYP was within about 1 eV in alkali halides and alkaline-earth fluorides. The DFT code gives the levels and the moments. Our own scripts find the band edges, taking levels between the k-mesh's points from a like hybrid of shorter range.", "caveats": ["Spin–orbit coupling, which is left out, may narrow this gap. In our tests on 257 tellurides, pooled over methods from PBE and r²SCAN to hybrids and G₀W₀, it took 0.2 eV off the gap in the median, and up to 0.6.", "Its ground states have the 4f electrons of Sm in the valence, without multiplets, so a moment is a spin moment alone. The real Sm²⁺ ion has no moment in its ground state, since its orbital moment cancels its spin. So the magnetic order here isn't real, though in our tests with r²SCAN+U it moved the gap by 0.5 eV."]}, "notes": ["The DFT code calculated the crystal as relaxed in r²SCAN+U, with no atom moved and in its magnetic order, in CAM-B3LYP, which has 19% exact exchange at short range and 65% at long range, with parameters fitted to molecules."], "values": {"band_gap_by_CAM-B3LYP_in_eV": 3.8}, "structure": {"cell": {"a": 6.65}, "sites": [["Sm", "4a", 0, 0, 0], ["Te", "4b", 0.5, 0.5, 0.5]], "relaxed_in": "r²SCAN+U (U = 5 eV on Sm)", "starting_structure": "a measured one from the Crystallography Open Database"}, "notes_on_the_results": {"notes": ["Band gap (CAM-B3LYP): 3.80 eV, indirect. The least direct gap is 4.23 eV. That is in the zone of the magnetic cell, which is twice as large as the crystal's primitive cell and folds its bands. That is from a start with the d or f orbitals filled another way, which ends 418 meV per atom below the usual start, with no atom moved. Spin–orbit coupling, which is left out, may narrow this gap. In our tests on 257 tellurides, pooled over methods from PBE and r²SCAN to hybrids and G₀W₀, it took 0.2 eV off the gap in the median, and up to 0.6. r²SCAN+U's own gap is 1.04 eV, and its least direct gap is 1.49 eV.", "Moments in CAM-B3LYP: Sm 5.94 (5.95 before) μB, with a net moment of 0.00 μB per formula unit."]}, "run_times": {"this_calculation": ["CAM-B3LYP single point, 2 runs (4 atoms, 49 k-points, spin-polarised): 28 s to 6.5 min each on 16 vCPUs.", "The DFT code, double-range-separated hybrid single point with band energies, 2 runs (4 atoms, 49 k-points, bands at 3 k-points, spin-polarised): 60 to 65 s each on 16 vCPUs.", "PBEsol+U single point, 2 runs (4 atoms, 25 k-points, spin-polarised): 2 s each on 4 vCPUs (AMD EPYC).", "PBEsol+U search for the lowest filling of the orbitals (4 atoms, 25 k-points, spin-polarised, light settings): 6 s on 4 vCPUs (AMD EPYC).", "Together these used 2.4 vCPU-hours."]}}